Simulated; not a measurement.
{"formula": "VSe2", "space_group": "C2/m", "property": "relaxed structure and formation energy", "method": {"name": "r²SCAN+rVV10", "program": "dft", "known_error": "On layered crystals in our tests, it missed measured formation enthalpies by 0.08 eV per atom and volumes by 1.9% on average. Its competing phases and elements may have used any of our builds. Put on one zero, their energies agreed within 0.13 meV per atom in nine of ten, but about one magnetic run in fifty ended in another state."}, "notes": ["The hull is built from a list of measured and predicted phases of these elements, in the same method. Most of those were relaxed by a learned potential and then loosely by DFT, which in a few left the potential's cell as it was.", "In our tests the cohesive energies of 22 transition metals missed by 0.4 eV per atom on average, and a compound carries its elements' errors in proportion.", "The states at the Fermi level are averaged over about 0.1 eV.", "The formation energy is relative to bcc V and trigonal Se.", "Without a U, r²SCAN+rVV10 can turn an insulating sulfide or selenide with moments into a metal, as r²SCAN did GaV₄S₈ in our tests, though most such metals had no gap in HSE06 either.", "r²SCAN+rVV10 can give a metal moments that are too large, or that the real one lacks, and can choose the wrong order."], "values": {"formation_energy_eV_per_atom": -0.846, "energy_above_hull_meV_per_atom": 10, "cohesive_energy_eV_per_atom": 4.29, "band_gap_eV": 0.0, "states_at_fermi_level_per_eV_per_atom": 0.44, "unenhanced_sommerfeld_coefficient_mJ_per_K2_per_mol_of_atoms": 1.03, "density_g_per_cm3": 5.62, "volume_Å3_per_atom": 20.57, "magnetic_order": "ferromagnetic", "kind_of_order_is_decided_in_this_method": true, "net_moment_μB_per_formula_unit": 1.09, "dimensions_of_bonding": 2, "is_polar": false, "nearest_neighbours_Å": {"V–Se": 2.47}, "neighbours": {"V": "6 Se (2 at 2.47 and 4 at 2.51 Å) [VSe₆ octahedron, angles 86 to 94°]", "Se": "3 V (1 at 2.47 and 2 at 2.51 Å)"}, "shortest_distances_of_other_pairs_Å": {"V–V": 3.39}, "lowest_mixture_of_other_formulas": [{"formula": "V5Se8", "space_group": "C2/m", "share_of_atoms": 0.747, "formation_energy_eV_per_atom": -0.987, "structure_is_from": "the Materials Project"}, {"formula": "V2Se9", "space_group": "C2/c", "share_of_atoms": 0.253, "formation_energy_eV_per_atom": -0.471, "structure_is_from": "the Materials Project"}], "energy_above_that_mixture_meV_per_atom": 10}, "structure": {"cell": {"a": 5.83, "b": 3.465, "c": 6.11, "beta": 90.21}, "sites": [["V", "2a", 0, 0, 0], ["Se", "4i", 0.3327, 0, 0.7496]], "relaxed_in": "r²SCAN+rVV10", "before_relaxation": {"source": "a guess, made by putting other elements into a known structure and scaling its cell", "space_group": "C2/m", "cell": {"a": 13.89, "b": 3.622, "c": 8.815, "beta": 109.44}, "sites": [["V", "2a", 0, 0, 0], ["V", "4i", 0.3529, 0, 0.6955], ["Se", "4i", 0.016, 0, 0.302], ["Se", "4i", 0.2923, 0, 0.3773], ["Se", "4i", 0.3593, 0, 0.9793]]}}, "notes_on_the_results": {"notes": ["DFT reaches this structure both by itself and after a learned potential has taken the relaxation's first steps. No distortion of lower symmetry was looked for, except any that an order of spins or orbitals brings, so the crystal may be unstable against one.", "The crystal's relaxation began in space group C2/m with 9 atoms in the primitive cell, and ended within 0.03 Å of a smaller cell in that group.", "Through its 6 Se, V shares edges with 6 V.", "The strongest bonds, judged by their lengths, form layers, and the shortest contact between those is Se–Se at 3.63 Å.", "Another structure of this formula, one built by analogy with a form of TaSe₂, in space group R3m, lies 5 meV per atom below the crystal, which counts as a tie, and has nearly the same volume.", "Another structure of this formula, one from the Materials Project in space group P-3m1, is level with the crystal, and has nearly the same volume."]}, "run_times": {"relaxation_and_ground_state": ["The learned potential PET-OMat, first guess at the structure, which DFT may not use (9 atoms): 12 s on 4 vCPUs (Intel Xeon).", "r²SCAN+rVV10 single point, 3 runs (9 atoms): from 16 s (48 k-points, spin-polarised) to 24 s (200 k-points, light settings) on 4 vCPUs (Intel Xeon), summing to 57 s.", "r²SCAN+rVV10 single point, 18 runs (spin-polarised): from 4 s (9 atoms, 144 k-points, light settings) to 24 s (18 atoms, 96 k-points, light settings) on 16 vCPUs, summing to 3.8 min.", "r²SCAN+rVV10 relaxation, 17 runs: from 13 s (9 atoms, 81 k-points, spin-polarised, 7 steps) to 1.9 min (36 atoms, 140 k-points, spin-polarised, 2 steps) on 16 vCPUs, summing to 17 min.", "r²SCAN+rVV10 single point with band energies (3 atoms, 3,456 k-points, bands at 894 k-points, spin-polarised): 36 s on 16 vCPUs (Intel Xeon).", "Together these used 5.8 vCPU-hours."]}}